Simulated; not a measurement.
{"formula": "BaWN3", "space_group": "C2", "property": "spin–orbit splittings at the band edges", "method": {"name": "r²SCAN with spin–orbit coupling", "program": "dft", "known_error": "In our tests on 11 semiconductors with no atom heavier than tellurium, r²SCAN's split-off energies were typically 5% under the measured ones (in Carrier and Wei, arXiv:cond-mat/0403409), while its gaps are usually too narrow, and its spin splittings have had only one test against measurement (Sakano et al., arXiv:1205.3005)."}, "notes": ["The bands, and so the gap, were made self-consistent with spin–orbit coupling, with no atom moved.", "Coordinates of k are in the reciprocal axes of the conventional cell."], "caution": "The crystal's structure or ground state is in some doubt; see the notes after the results.", "values": {"r²SCAN_gap_without_the_coupling_eV": 1.08, "r²SCAN_gap_with_the_coupling_eV": 1.08, "valence_top_at": "zone-boundary point k = (1, 0, −0.5)", "conduction_bottom_at": "near k = (0, 0.25, 0)", "valence_spin_splitting_meV": 0, "valence_spin_splitting_coefficient_α_eV_Å": 0.11, "conduction_spin_splitting_meV": 40, "conduction_spin_splitting_coefficient_α_eV_Å": 0.36}, "structure": {"cell": {"a": 7.617, "b": 11.19, "c": 5.5, "beta": 128.35}, "sites": [["Ba", "4c", 0.2386, 0, 0.4746], ["W", "4c", 0.1869, 0.2651, 0.9206], ["N", "2a", 0, 0.1857, 0], ["N", "2b", 0, 0.3172, 0.5], ["N", "4c", 0.0985, 0.6628, 0.0277], ["N", "4c", 0.1825, 0.8993, 0.8726]], "relaxed_in": "r²SCAN", "starting_structure": "a calculated one from the Alexandria database"}, "ground_state": {"method": "r²SCAN", "program": "dft", "energy_above_hull_meV_per_atom": 77, "magnetic_order": "none"}, "notes_on_the_results": {"notes": ["Without the coupling, neither edge is a threefold level that lies clear of the other bands, so no split-off energy is given.", "Spins at the valence edge: the band's two branches lie within 1 meV of each other. Near the zone-boundary point k = (1, 0, −0.5) they part by 2αk, with a linear coefficient α of 0.11 eV Å roughly along [1 0 1] and next to nothing across it. The spins mix Rashba's pattern with a radial one. Their component along any one axis makes up at most 89% of their squared length, with each direction of k weighted by its splitting squared. Rashba's pattern makes up 70% of the spins' squared length, with the same weights.", "Spins at the conduction edge: the band's two branches lie 40 meV apart. The edge lies 0.140 Å⁻¹ from Γ, where time reversal makes them meet, and 8.6 meV lower than the band there. Near Γ they part by 2αk, with a linear coefficient α of 0.36 eV Å roughly along [1 0 1], 0.16 along [0 1 0], and next to nothing at right angles to both. The edge's offset is partly in a direction with less splitting, and parts the levels only as 0.062 Å⁻¹ would at the largest α. The spins turn the opposite way to k as k goes round the point, in Dresselhaus's pattern. Their component along any one axis makes up at most 84% of their squared length, with each direction of k weighted by its splitting squared. Rashba's pattern makes up 6% of the spins' squared length, with the same weights.", "The remaining notes are on the crystal's structure and ground state.", "Another structure of this formula, one from the Materials Project in space group P2_1/c, lies 40 meV per atom below the crystal.", "At its size, the gap in r²SCAN is typically 20 to 40% too narrow, by our tests, and can be under half the real one."]}, "run_times": {"this_property": ["r²SCAN+SOC single point with band energies (10 atoms, 48 k-points, with a search for the band edges over many further k-points): 42 s on 16 vCPUs (Intel Xeon)."]}}